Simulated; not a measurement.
{"formula": "Ra3Si4P6", "space_group": "P2_1/m", "property": "relaxed structure and formation energy", "method": {"name": "r²SCAN+rVV10", "program": "dft", "known_error": "On compounds with a large volume per atom in our tests, it missed measured formation enthalpies by 0.06 eV per atom and volumes by 1.7% on average."}, "notes": ["A learned potential took the relaxation's first steps, and DFT finished it. No distortion of lower symmetry was looked for, except any that an order of spins or orbitals brings, so the crystal may be unstable against one.", "The values with spin–orbit coupling rest on a further run, with no atom moved. All the others leave it out.", "The hull is built from a list of measured and predicted phases of these elements, in the same method. Most of those were relaxed by a learned potential and then loosely by DFT, which in a few left the potential's cell as it was.", "A label such as Ra1 counts that element's sites, in the structure's order.", "The formation energy is relative to bcc Ra, diamond Si and black P (measured enthalpies usually start from red P or else from white P, which lies higher).", "Our list of phases has no other structure of this formula, so none was compared.", "Nearly all the compounds of Ra from which the hull is built are copies of like elements' compounds, so a missing competing phase is likelier than usual.", "Radium has no stable isotope, so this crystal is radioactive."], "caution": "Some of these results are doubtful; see the notes after them.", "structure": {"cell": {"a": 7.595, "b": 7.399, "c": 11.78, "beta": 99.25}, "sites": [["Ra", "2e", 0.001, 0.25, 0.0029], ["Ra", "2e", 0.4113, 0.25, 0.6453], ["Ra", "2e", 0.9087, 0.25, 0.6365], ["Si", "2e", 0.3236, 0.25, 0.2944], ["Si", "2e", 0.8238, 0.25, 0.2941], ["Si", "4f", 0.4776, 0.5793, 0.9111], ["P", "2e", 0.1017, 0.25, 0.4071], ["P", "2e", 0.6026, 0.25, 0.4095], ["P", "4f", 0.2053, 0.5043, 0.819], ["P", "4f", 0.2961, 0.0043, 0.1814]], "relaxed_in": "r²SCAN+rVV10", "before_relaxation": {"source": "a guess, made by putting other elements into another crystal's structure, with its cell estimated from like compounds, by learned potentials and a fit to DFT's volumes", "space_group": "P2_1/m", "cell": {"a": 7.694, "b": 7.478, "c": 11.899, "beta": 99.25}, "sites": [["Ra", "2e", 0.0019, 0.25, 0.0057], ["Ra", "2e", 0.4119, 0.25, 0.6472], ["Ra", "2e", 0.9109, 0.25, 0.6319], ["Si", "2e", 0.3252, 0.25, 0.2931], ["Si", "2e", 0.8216, 0.25, 0.2924], ["Si", "4f", 0.4779, 0.5814, 0.9121], ["P", "2e", 0.0999, 0.25, 0.401], ["P", "2e", 0.6019, 0.25, 0.4055], ["P", "4f", 0.2087, 0.5061, 0.8195], ["P", "4f", 0.2998, 0.0061, 0.1813]]}}, "values": {"formation_energy_eV_per_atom": -0.762, "energy_above_hull_meV_per_atom": 0, "cohesive_energy_eV_per_atom": 4.27, "band_gap_eV": 0.8, "gap_is_direct": true, "least_direct_gap_eV": 0.8, "density_g_per_cm3": 4.96, "volume_Å3_per_atom": 25.13, "magnetic_order": "none", "formation_energy_with_spin_orbit_eV_per_atom": -0.763, "band_gap_with_spin_orbit_eV": 0.81, "least_direct_gap_with_spin_orbit_eV": 0.81, "dimensions_of_bonding": 3, "is_polar": false, "nearest_neighbours_Å": {"Si–P": 2.24, "Ra–P": 3.25}, "neighbours": {"Ra1": "8 P (4 at 3.35, 2 at 3.42 and 2 at 3.43 Å) [RaP₈ cube]", "Ra2 and Ra3": "8 P at 3.25 to 3.75 Å", "Si1 and Si2": "4 P at 2.24 to 2.33 Å [SiP₄ tetrahedron]", "Si3": "2 P at 2.25 Å and 2 Si at 2.38 and 2.53 Å", "P1, P3 and P4": "2 Si at 2.24 to 2.31 Å (95 to 111° apart) and 4 Ra at 3.28 to 3.73 Å", "P2": "2 Si at 2.32 and 2.33 Å (110° apart) and 4 Ra (1 at 3.25, 1 at 3.34 and 2 at 3.75 Å)"}, "shortest_distances_of_other_pairs_Å": {"Ra–Ra": 3.7, "Ra–Si": 3.88}, "lowest_mixture_of_other_formulas": [{"formula": "RaSiP2", "space_group": "C2/c", "share_of_atoms": 0.615, "formation_energy_eV_per_atom": -0.824, "structure_is_by_analogy": true}, {"formula": "RaSi2P2", "space_group": "P4_2mc", "share_of_atoms": 0.385, "formation_energy_eV_per_atom": -0.66, "structure_is_by_analogy": true}], "energy_above_that_mixture_meV_per_atom": -2}, "notes_on_the_results": {"notes": ["Through its 8 P, Ra1 shares faces with 3 Ra, edges with 4 Ra and 2 Si, and corners with 4 Ra and 12 Si. Through its 8 P, Ra2 shares faces with 2 Ra, edges with 6 Ra and 7 Si, and corners with 6 Ra and 2 Si. Through its 8 P, Ra3 shares faces with 3 Ra, edges with 6 Ra and 5 Si, and corners with 2 Ra and 6 Si. Through their 4 P, Si1 and Si2 each share edges with 6 Ra, and corners with 4 Ra and 4 Si (Si–P–Si 95 to 111°). Through its 2 P, Si3 shares an edge with 1 Ra, and corners with 6 Ra and 2 Si (Si–P–Si 95°).", "The relaxed crystal is itself among the listed phases, one built by analogy with a form of Ba₃Si₄P₆.", "No moments survive from a start with parallel spins.", "The band gap is direct, at the zone-boundary point k = (0, 0, 0.5). Here k is in the reciprocal axes of the conventional cell.", "At its size, the gap in r²SCAN+rVV10 is typically 20 to 40% too narrow, by our tests, and can be under half the real one."]}, "run_times": {"relaxation_and_ground_state": ["The learned potential PET-MAD, first guess at the structure, which DFT may not use (26 atoms): 10 s on 4 vCPUs (AMD EPYC).", "r²SCAN+rVV10 single point, 3 runs (26 atoms): from 11 s (24 k-points) to 45 s (18 k-points, spin-polarised) on 16 vCPUs, summing to 90 s.", "r²SCAN+rVV10 relaxation (26 atoms, 36 k-points, 6 steps): 2.4 min on 16 vCPUs (Intel Xeon).", "r²SCAN+rVV10 single point with band energies, 2 runs (26 atoms, 36 k-points): 33 s (bands at 5 k-points) and 62 s (bands at 96 k-points) on 16 vCPUs (Intel Xeon).", "r²SCAN+rVV10+SOC single point with band energies (26 atoms, 24 k-points, bands at 12 k-points): 2.5 min on 16 vCPUs (AMD EPYC).", "Together these used 2.1 vCPU-hours."]}}